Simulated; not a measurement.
{"formula": "YbNiIn4", "space_group": "Cmcm", "property": "optical response and colour of a metal", "method": {"name": "r²SCAN", "program": "dft", "known_error": "In our tests on 21 metals, its reflectance near 633 nm missed the measured one by 4 percentage points in the median, but by 19 to 28 in copper, TiN and AuAl₂, and in an earlier test by 38 in VN."}, "notes": ["The spectrum is that of independent particles, without local fields or spin–orbit coupling. The free electrons' damping isn't calculated, but taken as 0.1 eV. The transitions between bands are smeared by 0.1 eV, and their lifetimes, which would smooth peaks and dips, are left out.", "A reflectance is a flat surface's at normal incidence, and the colour is that of its mirror reflection in daylight. They and ε are means over polarisations. The film is free-standing and has that mean ε, and the sunlight is AM1.5G. The sphere is far smaller than the wavelength, and a value for a range is a mean over photon energy.", "Correlation, which makes the electrons of a narrow f band heavier, is left out, so the real plasma energies are probably lower. r²SCAN misplaces the f levels of Yb, so the transitions from or to them are unreliable.", "The lowest plasmon is taken as the first energy at which ε₁ rises through zero with an ε₂ under 2, or under 5 if that zero is sharp. The strongest peak of energy loss can lie far higher. Over 8 eV ε₁ often grazes zero, so the plasmon can be many eV wide, and another zero could have counted. Its energy hasn't been tested against measurement.", "The remaining notes are on the crystal's structure and ground state.", "r²SCAN binds trivalent Yb too weakly, by about 0.6 eV for each Yb atom beyond its usual error, and divalent YbCl₂ by 0.4, in our tests against measurement. It also puts Yb's filled 4f levels too high, which narrows the gap of a compound of divalent Yb or closes it."], "caution": "The crystal's structure or ground state is in some doubt; see the notes after the results.", "structure": {"cell": {"a": 4.38, "b": 16.515, "c": 7.27}, "sites": [["Yb", "4c", 0, 0.3756, 0.25], ["Ni", "4c", 0, 0.7266, 0.25], ["In", "4a", 0, 0, 0], ["In", "4c", 0, 0.5716, 0.25], ["In", "8f", 0, 0.1873, 0.0474]], "relaxed_in": "r²SCAN", "starting_structure": "a calculated one from the Materials Project"}, "values": {"unscreened_plasma_energy_of_free_electrons_eV": 4.44, "least_unscreened_plasma_energy_over_polarisations_eV": 3.49, "polarisation_of_plasmon_and_onset": "along a", "lowest_plasmon_eV": 12.02, "interband_onset_eV": null, "reflectance_percent": {"450 nm": 62, "550 nm": 64, "633 nm": 65, "650 nm": 65}, "permittivity_at_633_nm": {"ε1": -9.0, "ε2": 27}, "interband_ε2": {"0.5 eV": 105, "0.75 eV": 54, "1 eV": 40, "1.25 eV": 38, "1.5 eV": 32, "2 eV": 26, "3 eV": 14, "5 eV": 5.5}, "plasmonic_quality_−ε1/ε2_at_633_nm": 0.34, "colour_CIELAB": {"L*": 84, "a*": 0, "b*": 2, "C*": 2}, "sunlight_absorbed_by_an_opaque_piece_percent": 33, "daylight_through_a_10_nm_film_percent": 18, "width_of_hyperbolic_range_eV": 0.0, "absorption_of_a_small_sphere_in_water_um2_per_um3": {"400 to 700 nm": 13, "700 to 1350 nm": 4.0}, "mean_interband_ε2_from_800_to_2500_nm": 48}, "ground_state": {"method": "r²SCAN", "program": "dft", "energy_above_hull_meV_per_atom": 5, "magnetic_order": "none"}, "notes_on_the_results": {"notes": ["The free electrons' plasma energy is 4.44 eV (5.3 along a, 3.5 along b and 4.4 along c). The plasmon is given for light polarised along a, where the crystal conducts best. With the transitions between bands, the lowest plasmon lies at 12.02 eV, where that polarisation's ε₁ rises through zero and ε₂, with the free electrons' part, is 0.34.", "For light polarised along a, the ε₂ of the transitions between bands is already over 1 at 0.3 eV, the lowest energy that is looked at, so no onset is given. A clear window, in which it stays under 1 just above the plasmon, is looked for only where the plasmon lies under 5 eV.", "At 633 nm, depending on the polarisation, it reflects 61% along a, 66% along b and 68% along c, a contrast of 7 points.", "The absorption of a small sphere of it in water has no strong, clear peak between 0.5 and 5 eV, but rises to 93 μm² per μm³ by 5 eV. The sphere's plasmon needs ε₁ near −3.5 and a small ε₂.", "From 1.00 eV to 1.29 eV, ε₁ is negative for one polarisation and positive for another, and that is the widest of several such stretches. But to count as hyperbolic it has to be larger in size than ε₂ in both, and no such range is 0.05 eV wide. Within that stretch it comes nearest at 1.12 eV, where ε is −20 + 34i along a, 3.4 + 43i along b and −8.4 + 42i along c.", "The remaining notes are on the crystal's structure and ground state.", "The crystal's relaxation began in space group P2_1/m with 12 atoms in the primitive cell, and ended within 0.03 Å of the higher symmetry of space group Cmcm.", "Spin–orbit coupling takes the ground state's density of states at the Fermi level from 0.46 to 0.73 per eV per atom. So large a change may come from a sharp peak, and is then unreliable."]}, "run_times": {"this_property": ["r²SCAN single point with independent-particle optics (12 atoms, 224 k-points, 112-point k-mesh for the optics, 191 bands, k·p interpolation between the k-points): 1.7 min on 16 vCPUs (AMD EPYC)."]}}